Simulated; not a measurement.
{"material": "HfO2 with Y on 3.12% of the cation sites, Gd on 3.12% of the cation sites and compensating vacancies on 1.56% of the O sites, stress-free", "series": ["HfO2 with 1 X on cation sites, 1 Gd on cation sites and 1 anion vacancy, in a cell of 32 formula units, stress-free: the element X changes", "Fluorite oxides with 1 Y on cation sites, 1 Gd on cation sites and 1 anion vacancy, in a cell of 32 formula units, stress-free: the host changes", "HfO2 with 1 Y on cation sites, 1 X on cation sites and 1 anion vacancy, in a cell of 32 formula units, stress-free: the element X changes", "HfO2 with n Y on cation sites, n Gd on cation sites and n anion vacancies, in a cell of 32 formula units, stress-free: the number n changes"], "method": "Plane-wave PAW DFT in our DFT code, with static nuclei, in a neutral periodic cell of 32 formula units, Hf30YGdO63. Structures were searched with the learned potential PET-MAD, which also proposed the steps, and relaxed on r²SCAN+rVV10's forces at the k-point (¼, ¼, ¼). Values in r²SCAN, PBEsol and LDA are each relaxed again in that functional, on its own lattice, and HSE06's are single points on the r²SCAN+rVV10 structures. Energies, gaps and charges are taken on four k-points that include Γ, after a search for lower electronic states, which also tries spin in the main method, and in the others if the gap is narrow. A gap is between the last filled and the first empty level there, a defect's included. The smooth cutoff is centred at 570 eV, or 510 eV in HSE06. The cell's edges are free and its angles held. The polar phase's long axis is a, its polar and spacer layers alternate along b, and its polar axis is c. Space groups are those of the pure oxides. The starting state was tested for a plateau by relaxing its atoms further, towards 0.001 eV/Å, and then its cell if they moved, and any fall of over 0.5 meV per formula unit was kept. The reversed states and any minimum on a route weren't tested so. The cations are in one fixed quasi-random arrangement. The 4f shell of Gd is held in the core. Coordinations are Hoppe's effective ones, with their weighted bond lengths. The dopants' and vacancies' sites aren't searched again in the reversed state, so it can differ in energy. Uniform reversal is a climbing elastic band on which the rows of anions along c are held in step, as is the ions' net shift along a and b. The atoms are otherwise free. A barrier is its top over the starting state. That top wasn't tested for a second unstable direction, so a lower way may lie beside it. The polarisation is half the charge that a reversal moves along c, by Berry phases. Those phases, and the images' and the reversed state's energies, are at (¼, ¼, ¼). The steepest slope is the field along c at which the band's own path would run downhill throughout. Nothing is relaxed in a field, so it only estimates the intrinsic coercive field. Real films switch by nuclei and moving walls, at lower fields. The free path holds no atoms, and its barrier depends on the cell's size. It was searched with PET-MAD, on which its way between the saddles rests. The other methods have only the saddle that is highest in the main one.", "known_errors": ["The checks against measurements give mean differences, for r²SCAN+rVV10 unless another method is named. Our marks were set beforehand. A value's is in brackets, and changes between compositions or stresses have to be within 50% of their size, with 80% going the right way.", "The polarisation by the tetragonal route, against spontaneous ones inferred from Y-doped HfO2 films: 12% off on 3 values (mark 20%). This met our marks.", "That polarisation, against √3 times the remanent one of (111) HfO2 films with Ce, Y or Zr: 2.1 times as large on 5 values (mark 20%); the changes are 46% off; 2 of 2 go the right way. This missed our marks. A remanent value counts only the part of a film that is polar and switches.", "The steepest slope of a uniform reversal's energy against its polarisation, on the route where it's least, against the coercive fields along c of (111) HfO2 films with Ce, Y or Zr: 7.7 times as large on 5 values (mark 50%). This missed our marks. Films switch by nuclei and moving walls.", "Barriers have no measured values. Other dopants weren't checked, nor the effects of vacancies or strain.", "VASP's r²SCAN+rVV10 differs by 4% on 22 barriers (of 74 meV per formula unit on average).", "In undoped crystals, on 24 barriers (of 106 meV per formula unit on average), the differences from the RPA are 5% for r²SCAN+rVV10, 7% for r²SCAN, 5% for PBEsol, 9% for LDA and 12% for HSE06.", "The free path is searched twice, the second time harder, and the lower sound one is kept. ", "Our DFT code warns that the Berry phases' mesh is coarse, but 2×2×4 k-points changed 15 polarisations by 0.3% at most.", "Another quasi-random arrangement of the dopants changed 48 uniform barriers by 11% on average, and 37 meV per formula unit at most."], "starting_state": {"r²SCAN+rVV10": {"a_b_c_A": [5.248, 5.034, 5.073], "volume_per_cation_site_A3": 33.5, "by_element": {"Y": {"coordination": 6.7, "bond_A": 2.263, "bader_charge_e": 2.25}, "Hf": {"coordination": 6.7, "bond_A": 2.129, "bader_charge_e": 2.73}, "Gd": {"coordination": 6.1, "bond_A": 2.289, "bader_charge_e": 2.18}, "O": {"coordination": 3.4, "bond_A": 2.133, "bader_charge_e": -1.37}}, "mean_anion_shifts_from_fluorite_A": {"tetragonal_along_a": 0.344, "polar_along_c": 0.274, "antipolar_along_c": 0.275}}, "gap_eV": {"r²SCAN+rVV10": 3.8, "HSE06": 4.91}}, "uniform_reversal": {"by the tetragonal structure": {"motion": "The threefold oxygens go back through their fluorite sites, and the same layers end polar.", "barrier_meV_per_formula_unit": {"r²SCAN+rVV10": 69.5, "r²SCAN": 68.3, "PBEsol": 64.1, "LDA": 62.1, "HSE06": 63.6}, "polarisation_uC_per_cm2": {"r²SCAN+rVV10": 49.1, "r²SCAN": 47.4, "PBEsol": 49.5, "LDA": 51.6}, "steepest_slope_as_a_field_there_and_back_MV_per_cm": {"r²SCAN+rVV10": [16.4, 12.3], "r²SCAN": [15.6, 11.8], "PBEsol": [15.7, 11.8], "LDA": [15.4, 11.9]}, "reversed_state's_energy_meV_per_formula_unit": {"r²SCAN+rVV10": 21.4, "r²SCAN": 20.8, "PBEsol": 18.7, "LDA": 19.2}, "r²SCAN+rVV10": {"tetragonal_minimum": "a distorted one, in which only 30% of the Hf and Zr that could have eight bonds keep them", "anions'_mean_travel_against_the_cations_A": 0.537, "effective_charge_of_an_anion_over_that_travel_e": -1.95, "images": {"charge_switched_uC_per_cm2": [0.0, 6.3, 12.9, 20.2, 28.2, 36.3, 41.7, 48.6, 58.7, 68.1, 80.4, 90.5, 98.3], "energy_meV_per_formula_unit": [0.0, 9.7, 31.7, 51.7, 59.1, 53.3, 47.7, 53.1, 63.8, 69.4, 57.2, 32.4, 21.4], "largest_force_left_eV_per_A": 0.06}}, "top": {"r²SCAN+rVV10": {"a_b_c_A": [5.206, 5.076, 5.079], "volume_per_cation_site_A3": 33.56, "by_element": {"Y": {"coordination": 7.1, "bond_A": 2.276, "bader_charge_e": 2.25}, "Hf": {"coordination": 6.3, "bond_A": 2.124, "bader_charge_e": 2.73}, "Gd": {"coordination": 6.6, "bond_A": 2.294, "bader_charge_e": 2.19}, "O": {"coordination": 3.2, "bond_A": 2.132, "bader_charge_e": -1.37}}, "mean_anion_shifts_from_fluorite_A": {"tetragonal_along_a": 0.281, "polar_along_c": -0.092, "antipolar_along_c": -0.076}}, "gap_eV": {"r²SCAN+rVV10": 4.32, "HSE06": 5.44}}}, "with the layers changing roles": {"motion": "The spacer layers turn polar as the polar ones turn into spacers. Halfway is the Pbcn structure, or the tetragonal one where the antipolar shift vanishes.", "barrier_meV_per_formula_unit": {"r²SCAN+rVV10": 94.3, "r²SCAN": 68.0, "PBEsol": 91.2, "HSE06": 55.7}, "HSE06_along_the_band": {"about": "The r²SCAN+rVV10 top is image 8, where the start is 0. HSE06 was run on each inner image whose r²SCAN+rVV10 energy over the start is positive and exceeds 80% of HSE06's at that top, and its highest counts as its top. Its own path wasn't relaxed.", "energy_by_image_meV_per_formula_unit": {"2": 31.4, "3": 46.4, "4": 40.8, "5": 33.5, "6": 31.6, "7": 41.0, "8": 52.1, "9": 55.7, "10": 42.1}}, "another_way": "In r²SCAN+rVV10 this band keeps an antipolar shift halfway, as the Pbcn structure does. A second band to the same state, begun by the tetragonal structure, has a barrier of 66.2 meV per formula unit. So this route's other values aren't for the lowest way to that state. It's also under the other routes' barriers to reversal.", "polarisation_uC_per_cm2": {"r²SCAN+rVV10": 49.0, "r²SCAN": 46.8, "PBEsol": 49.0, "LDA": 51.3}, "steepest_slope_as_a_field_there_and_back_MV_per_cm": {"r²SCAN+rVV10": [16.8, 14.4], "r²SCAN": [13.5, 11.5], "PBEsol": [16.2, 13.8]}, "reversed_state's_energy_meV_per_formula_unit": {"r²SCAN+rVV10": 16.9, "r²SCAN": 16.1, "PBEsol": 16.7, "LDA": 18.1}, "no_field": "In LDA the band takes another way, or is too irregular for one.", "antipolar_shift_near_halfway_A": {"r²SCAN+rVV10": 0.36, "r²SCAN": 0.37, "PBEsol": 0.35, "LDA": 0.03}, "r²SCAN+rVV10": {"anions'_mean_travel_against_the_cations_A": 0.535, "effective_charge_of_an_anion_over_that_travel_e": -1.94, "images": {"charge_switched_uC_per_cm2": [0.0, 9.4, 19.9, 30.3, 40.3, 44.5, 48.5, 52.3, 57.9, 66.8, 77.0, 88.0, 97.9], "energy_meV_per_formula_unit": [0.0, 14.9, 51.0, 79.3, 88.4, 87.6, 87.7, 91.4, 94.4, 86.8, 61.9, 29.9, 16.9], "largest_force_left_eV_per_A": 0.05}}, "top": {"r²SCAN+rVV10": {"a_b_c_A": [5.507, 5.022, 5.141], "volume_per_cation_site_A3": 35.54, "by_element": {"Y": {"coordination": 6.2, "bond_A": 2.256, "bader_charge_e": 2.26}, "Hf": {"coordination": 5.7, "bond_A": 2.083, "bader_charge_e": 2.73}, "Gd": {"coordination": 5.6, "bond_A": 2.28, "bader_charge_e": 2.2}, "O": {"coordination": 2.9, "bond_A": 2.091, "bader_charge_e": -1.37}}, "mean_anion_shifts_from_fluorite_A": {"tetragonal_along_a": 0.465, "polar_along_c": -0.049, "antipolar_along_c": 0.308}}, "gap_eV": {"r²SCAN+rVV10": 3.97, "HSE06": 5.1}}}, "across the cation planes": {"motion": "The threefold oxygens go on through a plane of cations, by the Pbcm structure. That moves charge the opposite way to the other two routes.", "barrier_meV_per_formula_unit": {"r²SCAN+rVV10": 161.6, "r²SCAN": 173.2, "PBEsol": 162.2, "LDA": 159.8, "HSE06": 189.6}, "polarisation_uC_per_cm2": {"r²SCAN+rVV10": 67.0, "r²SCAN": 68.3, "PBEsol": 67.0, "LDA": 66.8}, "steepest_slope_as_a_field_there_and_back_MV_per_cm": {"r²SCAN+rVV10": [18.5, 18.1], "r²SCAN": [19.2, 19.1], "PBEsol": [18.7, 18.5], "LDA": [19.0, 18.8]}, "reversed_state's_energy_meV_per_formula_unit": {"r²SCAN+rVV10": 3.2, "r²SCAN": 3.3, "PBEsol": 2.9, "LDA": 2.8}, "r²SCAN+rVV10": {"anions'_mean_travel_against_the_cations_A": 0.7, "effective_charge_of_an_anion_over_that_travel_e": -2.04, "images": {"charge_switched_uC_per_cm2": [0.0, 7.4, 17.1, 30.4, 47.5, 66.9, 85.5, 102.4, 116.4, 126.7, 134.1], "energy_meV_per_formula_unit": [0.0, 10.2, 45.8, 92.4, 140.6, 161.5, 143.0, 96.7, 44.9, 12.4, 3.2], "largest_force_left_eV_per_A": 0.07}}, "top": {"r²SCAN+rVV10": {"a_b_c_A": [5.278, 4.984, 4.988], "volume_per_cation_site_A3": 32.8, "by_element": {"Y": {"coordination": 6.6, "bond_A": 2.275, "bader_charge_e": 2.24}, "Hf": {"coordination": 6.1, "bond_A": 2.113, "bader_charge_e": 2.71}, "Gd": {"coordination": 6.1, "bond_A": 2.316, "bader_charge_e": 2.19}, "O": {"coordination": 3.1, "bond_A": 2.107, "bader_charge_e": -1.36}}, "mean_anion_shifts_from_fluorite_A": {"tetragonal_along_a": 0.354, "polar_along_c": 0.614, "antipolar_along_c": 0.613}}, "gap_eV": {"r²SCAN+rVV10": 3.79, "HSE06": 4.83}}}}, "easiest_uniform_route": {"r²SCAN+rVV10": "with the layers changing roles", "note": "r²SCAN+rVV10 counts the second band with the layers changing roles. The other methods have only the first bands."}, "lowest_free_path_found": {"search": "PET-MAD relaxed 14 paths, towards 3 reversed states. The one that was kept, by its r²SCAN+rVV10 top, began as the route across the cation planes, taken by single rows of oxygen. It has 9 high summits in PET-MAD, of which r²SCAN+rVV10 refined 2. No path began from the second, lower band with the layers changing roles, which might have led to a lower one.", "barrier_meV_per_formula_unit": {"r²SCAN+rVV10": 51.2, "r²SCAN": 56.2, "PBEsol": 50.8, "LDA": 49.8}, "PET-MAD": {"deepest_well_on_the_way_under_both_polar_states_meV_per_formula_unit": 8}, "r²SCAN+rVV10": {"barrier_eV_per_cell": 1.64, "barrier_over_the_lowest_uniform_one": 0.77, "rows_of_oxygen_at_the_top": {"under a fifth of the way": 4, "on their way": 4, "over four fifths of the way": 0}}, "top": {"r²SCAN+rVV10": {"a_b_c_A": [5.238, 5.006, 5.064], "volume_per_cation_site_A3": 33.2, "by_element": {"Y": {"coordination": 6.3, "bond_A": 2.265, "bader_charge_e": 2.24}, "Hf": {"coordination": 6.6, "bond_A": 2.128, "bader_charge_e": 2.72}, "Gd": {"coordination": 6.0, "bond_A": 2.284, "bader_charge_e": 2.18}, "O": {"coordination": 3.3, "bond_A": 2.13, "bader_charge_e": -1.37}}, "mean_anion_shifts_from_fluorite_A": {"tetragonal_along_a": 0.343, "polar_along_c": 0.476, "antipolar_along_c": 0.479}}, "gap_eV": {"r²SCAN+rVV10": 3.94, "HSE06": 5.04}}}, "changes": {"from": "HfO2, stress-free", "the barrier to uniform reversal by the tetragonal structure, in meV per formula unit": {"r²SCAN+rVV10": -16.1, "r²SCAN": -16.3, "PBEsol": -15.7, "LDA": -16.8, "HSE06": -16.6, "methods_agree_on_the_sign": "yes"}, "the barrier to uniform reversal with the layers changing roles, in meV per formula unit": {"r²SCAN+rVV10": 1.5, "r²SCAN": 2.5, "PBEsol": 0.9, "HSE06": 3.7, "methods_agree_on_the_sign": "too close to tell among these, but there is no value in LDA"}, "the barrier to uniform reversal across the cation planes, in meV per formula unit": {"r²SCAN+rVV10": -6.1, "r²SCAN": -8.8, "PBEsol": -8.3, "LDA": -6.4, "HSE06": -10.5, "methods_agree_on_the_sign": "yes"}, "the barrier on the lowest free path found, in meV per formula unit": {"r²SCAN+rVV10": -9.7, "r²SCAN": -9.2, "PBEsol": -9.2, "LDA": -9.9, "methods_agree_on_the_sign": "yes"}, "the polarisation that reverses by the tetragonal structure, in μC/cm²": {"r²SCAN+rVV10": -4.8, "r²SCAN": -4.8, "PBEsol": -4.9, "LDA": -5.3, "methods_agree_on_the_sign": "yes"}, "the polarisation that reverses across the cation planes, in μC/cm²": {"r²SCAN+rVV10": -1.2, "r²SCAN": -1.0, "PBEsol": -0.7, "LDA": -0.6, "methods_agree_on_the_sign": "yes"}}, "r²SCAN+rVV10_structure_at_the_top_by_the_tetragonal_structure": {"cell_A": [[10.412, 0.0, 0.0], [0.0, 10.153, 0.0], [0.0, 0.0, 10.158]], "fractional_positions": {"Y": "0.9902 0.0074 0.0236", "Hf": "0.9946 0.0034 0.5269; 0.0136 0.2490 0.2718; 0.0004 0.2587 0.7747; 0.9922 0.5127 0.0283; 0.9930 0.5019 0.5257; 0.0097 0.7529 0.2718; 0.0018 0.7487 0.7774; 0.2485 0.0003 0.2697; 0.2569 0.9990 0.7668; 0.2365 0.2373 0.0041; 0.2447 0.2449 0.5250; 0.2595 0.5074 0.7787; 0.2453 0.7568 0.0185; 0.2390 0.7382 0.5237; 0.4955 0.0044 0.0194; 0.4886 0.9959 0.5156; 0.5091 0.2390 0.2839; 0.4976 0.2508 0.7739; 0.5158 0.5123 0.0161; 0.4980 0.5004 0.5236; 0.5115 0.7398 0.2763; 0.5033 0.7523 0.7671; 0.7612 0.0065 0.2833; 0.7566 0.0085 0.7735; 0.7373 0.2476 0.0346; 0.7476 0.2471 0.5328; 0.7596 0.5023 0.2804; 0.7576 0.5076 0.7785; 0.7407 0.7611 0.0237; 0.7469 0.7490 0.5250", "Gd": "0.2512 0.5060 0.2720", "O": "0.1439 0.1269 0.1436; 0.0991 0.1048 0.3850; 0.1506 0.1022 0.6318; 0.1098 0.1258 0.8850; 0.1081 0.3710 0.1244; 0.1578 0.3469 0.3807; 0.0846 0.3478 0.6180; 0.1580 0.3633 0.8668; 0.1407 0.6292 0.1286; 0.1013 0.6167 0.3933; 0.1492 0.5989 0.6367; 0.1048 0.6154 0.8851; 0.1011 0.8690 0.1410; 0.1671 0.8564 0.3799; 0.0844 0.8494 0.6248; 0.1534 0.8643 0.8757; 0.3905 0.1677 0.1367; 0.3531 0.1291 0.3943; 0.3997 0.1263 0.6450; 0.3531 0.1262 0.8877; 0.4113 0.3820 0.3834; 0.3437 0.3760 0.6429; 0.3983 0.3802 0.9135; 0.4016 0.6244 0.1431; 0.3667 0.6424 0.4045; 0.3981 0.6243 0.6518; 0.3586 0.6348 0.8971; 0.3356 0.9091 0.1101; 0.4151 0.8962 0.3577; 0.3401 0.8797 0.6207; 0.4052 0.8880 0.8712; 0.6380 0.1133 0.1553; 0.6095 0.1141 0.4071; 0.6455 0.1328 0.6604; 0.5963 0.1434 0.9091; 0.5784 0.3702 0.1469; 0.6605 0.3622 0.3943; 0.5933 0.3781 0.6511; 0.6563 0.3902 0.9053; 0.6535 0.6201 0.1471; 0.6095 0.6116 0.3981; 0.6485 0.6265 0.6496; 0.6083 0.6392 0.8953; 0.5798 0.8571 0.1270; 0.6593 0.8589 0.3810; 0.5913 0.8723 0.6339; 0.6480 0.8912 0.8942; 0.8819 0.1424 0.1590; 0.8557 0.1307 0.4100; 0.8993 0.1300 0.6538; 0.8453 0.1430 0.8983; 0.8415 0.3921 0.1311; 0.9105 0.3860 0.3809; 0.8430 0.3859 0.6399; 0.9106 0.3956 0.8823; 0.8974 0.6326 0.1576; 0.8545 0.6287 0.4065; 0.8970 0.6309 0.6528; 0.8539 0.6343 0.9068; 0.8362 0.8871 0.1379; 0.9114 0.8872 0.3797; 0.8361 0.8945 0.6244; 0.8937 0.8812 0.8733"}}, "notes_on_the_results": {"doubts": ["In LDA the band with the layers changing roles settled on another way than in r²SCAN+rVV10, so its top (58.7 meV per formula unit) isn't counted as this route's barrier."]}, "run_times": ["tighter r²SCAN+rVV10 relaxations of the phases in our DFT code, 15 runs (95 atoms): 62 to 399 s each on 8 vCPUs (AMD EPYC, Intel Xeon).", "one route's r²SCAN+rVV10 relaxations and elastic bands in our DFT code, with starts and steps from PET-MAD, 5 runs (95 atoms): 739 to 1,823 s each on 8 vCPUs (AMD EPYC, Intel Xeon).", "a search for paths with PET-MAD, and its r²SCAN+rVV10 saddles in our DFT code, 2 runs (95 atoms): 2,274 to 3,445 s each on 16 vCPUs (Intel Xeon).", "r²SCAN+rVV10 single points in our DFT code, with a search for lower electronic states and Bader charges (95 atoms): 1,701 s on 8 vCPUs (Intel Xeon).", "the phases, bands and saddle relaxed again in r²SCAN, in our DFT code, with steps from PET-MAD (95 atoms): 1,786 s on 8 vCPUs (Intel Xeon).", "tighter r²SCAN relaxations of the phases in our DFT code (95 atoms): 224 s on 8 vCPUs (AMD EPYC).", "r²SCAN single points in our DFT code, with a search for lower electronic states (95 atoms): 926 s on 8 vCPUs (Intel Xeon).", "the phases, bands and saddle relaxed again in PBEsol, in our DFT code, with steps from PET-MAD (95 atoms): 3,000 s on 8 vCPUs (Intel Xeon).", "tighter PBEsol relaxations of the phases in our DFT code (95 atoms): 250 s on 8 vCPUs (Intel Xeon).", "PBEsol single points in our DFT code, with a search for lower electronic states (95 atoms): 945 s on 8 vCPUs (Intel Xeon).", "the phases, bands and saddle relaxed again in LDA, in our DFT code, with steps from PET-MAD (95 atoms): 3,039 s on 8 vCPUs (Intel Xeon).", "tighter LDA relaxations of the phases in our DFT code (95 atoms): 166 s on 8 vCPUs (Intel Xeon).", "LDA single points in our DFT code, with a search for lower electronic states (95 atoms): 470 s on 8 vCPUs (Intel Xeon).", "HSE06 single points in our DFT code, with a search for lower electronic states (95 atoms): 2,718 s on 16 vCPUs (AMD EPYC).", "r²SCAN+rVV10 single points in our DFT code, with a search for lower electronic states and Berry phases (95 atoms): 2,902 s on 8 vCPUs (Intel Xeon).", "r²SCAN single points in our DFT code, with a search for lower electronic states and Berry phases (95 atoms): 4,424 s on 8 vCPUs (Intel Xeon).", "PBEsol single points in our DFT code, with a search for lower electronic states and Berry phases (95 atoms): 1,461 s on 8 vCPUs (AMD EPYC).", "LDA single points in our DFT code, with a search for lower electronic states and Berry phases (95 atoms): 1,279 s on 8 vCPUs (Intel Xeon).", "r²SCAN+rVV10 single points in our DFT code, with a search for lower electronic states, 3 runs (95 atoms): 208 to 529 s each on 8 vCPUs (AMD EPYC 9755, Intel Xeon).", "HSE06 single points in our DFT code, with a search for lower electronic states (95 atoms): 91 s on one H100."]}